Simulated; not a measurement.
{"formula": "HgZnS2", "space_group": "Pna2_1", "property": "infrared spectrum", "method": {"name": "r²SCAN, from the harmonic vibrations at Γ and the Born charges", "program": "dft", "known_error": "In our tests of r²SCAN on 200 measured infrared and Raman lines of 41 crystals, half of the frequencies were within 1.6% and nine in ten within 7%, soft ones worst, but no intensity was compared with a measurement."}, "notes": ["By symmetry, the optical modes are 12A2, seen in Raman spectra alone; and 11A1 + 11B1 + 11B2, seen in both Raman and infrared spectra.", "Only a few kinds of bond are examined in naming a mode's motion, so it may also stretch others.", "The lines are at their harmonic, transverse frequencies. Stability away from Γ wasn't calculated. Intensities are areas, averaged over directions and for a mole of the formula as it's written. A relative one has the largest as 100, and is null where symmetry forbids the line. Brackets give the direction of the field that is absorbed. Only the main shares of the kinetic energy are given.", "The values leave out spin–orbit coupling."], "caution": "Some of these results are doubtful; see the notes after them.", "values": {"infrared_active_lines": 33, "strongest_line_cm-1": 217, "its_intensity_km_per_mol": 317, "total_intensity_km_per_mol": 1264, "highest_polar_longitudinal_frequency_cm-1": 329, "lines": [{"frequency_cm-1": 29, "symmetry": "A1 (∥ c)", "relative_intensity": 0, "raman_active": true, "kinetic_energy": "Hg 91%"}, {"frequency_cm-1": 31, "symmetry": "A2", "relative_intensity": null, "raman_active": true, "kinetic_energy": "Hg 90%"}, {"frequency_cm-1": 33, "symmetry": "B1 (∥ a)", "relative_intensity": 0, "raman_active": true, "kinetic_energy": "Hg 83%"}, {"frequency_cm-1": 35, "symmetry": "A1 (∥ c)", "relative_intensity": 0, "raman_active": true, "kinetic_energy": "Hg 87%"}, {"frequency_cm-1": 41, "symmetry": "A2", "relative_intensity": null, "raman_active": true, "kinetic_energy": "Hg 88%"}, {"frequency_cm-1": 44, "symmetry": "B2 (∥ b)", "relative_intensity": 0, "raman_active": true, "kinetic_energy": "Hg 90%"}, {"frequency_cm-1": 50, "symmetry": "B2 (∥ b)", "relative_intensity": 0, "raman_active": true, "kinetic_energy": "Hg 85%"}, {"frequency_cm-1": 50, "symmetry": "B1 (∥ a)", "relative_intensity": 0, "raman_active": true, "kinetic_energy": "Hg 80%"}, {"frequency_cm-1": 53, "symmetry": "A2", "relative_intensity": null, "raman_active": true, "kinetic_energy": "Hg 83%"}, {"frequency_cm-1": 65, "symmetry": "B1 (∥ a)", "relative_intensity": 4, "raman_active": true, "kinetic_energy": "Zn 53%, Hg 30%, S 17%"}, {"frequency_cm-1": 71, "symmetry": "A1 (∥ c)", "relative_intensity": 4, "raman_active": true, "kinetic_energy": "Zn 60%, Hg 21%, S 19%"}, {"frequency_cm-1": 83, "symmetry": "B2 (∥ b)", "relative_intensity": 4, "raman_active": true, "kinetic_energy": "Zn 57%, Hg 27%, S 16%"}, {"frequency_cm-1": 85, "symmetry": "A1 (∥ c)", "relative_intensity": 1, "raman_active": true, "kinetic_energy": "Zn 71%, S 19%"}, {"frequency_cm-1": 88, "symmetry": "A2", "relative_intensity": null, "raman_active": true, "kinetic_energy": "Zn 80%, S 19%"}, {"frequency_cm-1": 124, "symmetry": "B1 (∥ a)", "relative_intensity": 0, "raman_active": true, "kinetic_energy": "Zn 61%, Hg 22%, S 16%"}, {"frequency_cm-1": 125, "symmetry": "A2", "relative_intensity": null, "raman_active": true, "kinetic_energy": "Zn 63%, Hg 22%, S 15%"}, {"frequency_cm-1": 145, "symmetry": "B2 (∥ b)", "relative_intensity": 5, "raman_active": true, "kinetic_energy": "Zn 69%, Hg 17%"}, {"frequency_cm-1": 148, "symmetry": "A1 (∥ c)", "relative_intensity": 2, "raman_active": true, "kinetic_energy": "Zn 71%, Hg 18%"}, {"frequency_cm-1": 156, "symmetry": "A2", "relative_intensity": null, "raman_active": true, "kinetic_energy": "Zn 82%"}, {"frequency_cm-1": 158, "symmetry": "B2 (∥ b)", "relative_intensity": 0, "raman_active": true, "kinetic_energy": "Zn 79%"}, {"frequency_cm-1": 159, "symmetry": "B1 (∥ a)", "relative_intensity": 0, "raman_active": true, "kinetic_energy": "Zn 76%"}, {"frequency_cm-1": 217, "symmetry": "B1 (∥ a)", "relative_intensity": 100, "raman_active": true, "kinetic_energy": "S 78%, Zn 18%"}, {"frequency_cm-1": 221, "symmetry": "A1 (∥ c)", "relative_intensity": 69, "raman_active": true, "kinetic_energy": "S 82%"}, {"frequency_cm-1": 224, "symmetry": "A1 (∥ c)", "relative_intensity": 48, "raman_active": true, "kinetic_energy": "S 84%"}, {"frequency_cm-1": 230, "symmetry": "A2", "relative_intensity": null, "raman_active": true, "kinetic_energy": "S 91%"}, {"frequency_cm-1": 230, "symmetry": "B2 (∥ b)", "relative_intensity": 100, "raman_active": true, "kinetic_energy": "S 70%, Zn 27%"}, {"frequency_cm-1": 236, "symmetry": "B1 (∥ a)", "relative_intensity": 4, "raman_active": true, "kinetic_energy": "S 90%"}, {"frequency_cm-1": 251, "symmetry": "A2", "relative_intensity": null, "raman_active": true, "kinetic_energy": "S 90%"}, {"frequency_cm-1": 261, "symmetry": "B2 (∥ b)", "relative_intensity": 2, "raman_active": true, "kinetic_energy": "S 95%"}, {"frequency_cm-1": 263, "symmetry": "A1 (∥ c)", "relative_intensity": 8, "raman_active": true, "kinetic_energy": "S 85%"}, {"frequency_cm-1": 263, "symmetry": "B1 (∥ a)", "relative_intensity": 5, "raman_active": true, "kinetic_energy": "S 84%", "motion": "stretches Zn–S"}, {"frequency_cm-1": 266, "symmetry": "A2", "relative_intensity": null, "raman_active": true, "kinetic_energy": "S 91%"}, {"frequency_cm-1": 271, "symmetry": "B2 (∥ b)", "relative_intensity": 14, "raman_active": true, "kinetic_energy": "S 87%", "motion": "stretches Zn–S"}, {"frequency_cm-1": 278, "symmetry": "A1 (∥ c)", "relative_intensity": 0, "raman_active": true, "kinetic_energy": "S 99%"}, {"frequency_cm-1": 286, "symmetry": "A2", "relative_intensity": null, "raman_active": true, "kinetic_energy": "S 83%, Zn 17%", "motion": "stretches Zn–S"}, {"frequency_cm-1": 293, "symmetry": "B1 (∥ a)", "relative_intensity": 0, "raman_active": true, "kinetic_energy": "S 84%, Zn 16%", "motion": "stretches Zn–S"}, {"frequency_cm-1": 294, "symmetry": "B2 (∥ b)", "relative_intensity": 0, "raman_active": true, "kinetic_energy": "S 91%"}, {"frequency_cm-1": 300, "symmetry": "A1 (∥ c)", "relative_intensity": 0, "raman_active": true, "kinetic_energy": "S 83%, Zn 17%", "motion": "stretches Zn–S"}, {"frequency_cm-1": 309, "symmetry": "A2", "relative_intensity": null, "raman_active": true, "kinetic_energy": "S 91%", "motion": "stretches Zn–S"}, {"frequency_cm-1": 309, "symmetry": "B2 (∥ b)", "relative_intensity": 2, "raman_active": true, "kinetic_energy": "S 97%", "motion": "stretches Zn–S"}, {"frequency_cm-1": 314, "symmetry": "B1 (∥ a)", "relative_intensity": 10, "raman_active": true, "kinetic_energy": "S 88%", "motion": "stretches Zn–S"}, {"frequency_cm-1": 315, "symmetry": "A2", "relative_intensity": null, "raman_active": true, "kinetic_energy": "S 88%", "motion": "stretches Zn–S"}, {"frequency_cm-1": 317, "symmetry": "A1 (∥ c)", "relative_intensity": 9, "raman_active": true, "kinetic_energy": "S 87%", "motion": "stretches Zn–S"}, {"frequency_cm-1": 320, "symmetry": "B2 (∥ b)", "relative_intensity": 1, "raman_active": true, "kinetic_energy": "S 91%", "motion": "stretches Zn–S"}, {"frequency_cm-1": 323, "symmetry": "B1 (∥ a)", "relative_intensity": 3, "raman_active": true, "kinetic_energy": "S 95%", "motion": "stretches Zn–S"}]}, "structure": {"cell": {"a": 6.876, "b": 8.001, "c": 6.549}, "sites": [["Hg", "4a", 0.0878, 0.1244, 0], ["Zn", "4a", 0.0781, 0.6258, 0.0032], ["S", "4a", 0.0664, 0.6099, 0.6467], ["S", "4a", 0.0975, 0.1397, 0.6096]], "relaxed_in": "r²SCAN", "starting_structure": "a calculated one from the Alexandria database"}, "ground_state": {"method": "r²SCAN", "program": "dft", "energy_above_hull_meV_per_atom": 22, "magnetic_order": "none"}, "notes_on_the_results": {"notes": ["The second strongest line, at 230 cm⁻¹, is 100% as strong as the strongest, so a small error could make them change places.", "The Born charges, as means over directions and each element's atoms, are 2.56 for Hg, 2.07 for Zn and −2.31 for S.", "The remaining notes are on the crystal's structure and ground state.", "Without spin–orbit coupling, a narrow gap in r²SCAN of a compound of Sb, Te, Hg or Tl can be too wide as well as too narrow."]}, "run_times": {"this_property": ["r²SCAN DFPT Γ-point phonons, permittivity and Born charges with their ground state (16 atoms, 72 k-points, 294-point k-mesh for the density and further k-points of its own for the field's response): 9.0 min on 16 vCPUs (Intel Xeon)."]}}